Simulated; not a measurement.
{"formula": "LaSc2Zn3", "space_group": "P4/mmm", "property": "a calculation that gave no result", "of": {"calculation": "magnetocrystalline anisotropy", "settings": {"functional": "r2SCAN", "self-consistent": false}}, "method": {"name": "magnetocrystalline anisotropy, for the crystal as relaxed in r²SCAN", "program": "dft"}, "caution": "The crystal's structure or ground state is in some doubt; see the notes after the results.", "structure": {"cell": {"a": 3.434, "c": 10.601}, "sites": [["La", "1a", 0, 0, 0], ["Sc", "2g", 0, 0, 0.3471], ["Zn", "1d", 0.5, 0.5, 0.5], ["Zn", "2h", 0.5, 0.5, 0.2056]], "relaxed_in": "r²SCAN", "starting_structure": "a calculated one from the Alexandria database"}, "ground_state": {"method": "r²SCAN", "program": "dft", "energy_above_hull_meV_per_atom": 29, "magnetic_order": "ferromagnetic", "kind_of_order_is_decided_in_this_method": false}, "notes_on_the_results": {"notes": ["The anisotropy is not settled, since the spins' response to spin–orbit coupling could not be solved.", "The remaining notes are on the crystal's structure and ground state.", "The magnetic order is undecided, since the lowest states are too close to rank with confidence. DFT often gives a metal weak moments that the real one lacks, so this one's may not be real."]}, "run_times": {"this_calculation": ["r²SCAN single point with force-theorem magnetic anisotropy, stopped by an error (6 atoms, 288 k-points, spin-polarised): 21 s on 16 vCPUs (AMD EPYC)."]}}